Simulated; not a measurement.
{"material": "perovskite SrTiO₃ with 3 Ba for Sr in 4 formula units, in the lowest arrangement found, stress-free", "wanted": "its permittivity, soft modes and gap, as a capacitor's dielectric", "series": ["perovskite SrTiO₃ with n times 1 Ba for Sr, in the lowest arrangement found, stress-free: the share changes"], "method": "Plane-wave PAW DFT in VASP 6.6.1 (a patched build, r10), at 0 K and without spin, in a neutral periodic cell, SrBa₃Ti₄O₁₂. It has a cutoff of 600 eV, mostly the GW potentials, a correction for Pulay stress, and 16 k-points, moved a quarter of a step off Γ. The learned potential PET-MAD searched for distortions from 34 shaken starts, and PBEsol relaxed its lowest 3 minima and went on from the lowest. Each functional relaxed the atoms and the lattice itself, and went on downhill wherever a vibration at Γ was unstable, alone or with a strain, whose stiffness was taken from the learned potential. So only distortions with this cell's period were tried. Force constants are by central differences: along all 57 directions in PBEsol, and along the soft and polar ones (11 in r²SCAN+rVV10 and 12 in the LDA) in the others, with PBEsol's between the rest. Optical permittivities and Born charges are by perturbation theory, which VASP doesn't have for meta-GGAs. So each permittivity that is labelled r²SCAN+rVV10 has that functional's structure and forces, but PBEsol's optical part and Born charges on that structure. For fields of 1 MV/cm, the atoms are relaxed at fixed strain under the field's forces on their zero-field Born charges, with the symmetry that the field leaves. Gaps are on a finer mesh through Γ. A hybrid's is for the r²SCAN+rVV10 structure, as PBEsol's gap there plus the hybrid's change from it on a coarse mesh. The dielectric-dependent hybrid is PBE0 with its share of exact exchange set to 1 over PBEsol's mean optical permittivity there.", "definitions": "Permittivities are relative and at fixed strain, for one domain with classical ions at 0 K, and have no part from moving walls, hopping defects or carriers. a, b and c are the conventional axes of the ideal perovskite structure, as this cell deforms them. Where it shears them, values along a, b and c are along the three perpendicular directions that lie nearest to them. A mean is a third of the trace. A numerical range is for every force constant being 0.1 eV/Å² stiffer or softer, and a permittivity is given as over a value where a direction that carries a dipole is too flat to resolve. The permittivity between two fields is the change in electric displacement over the change in field, each applied to the relaxed cell. An axis's soft mode is the lowest transverse vibration that gives at least a tenth of the ions' permittivity along it, or else the one that gives most. Where several give about a tenth, a slight change in the forces can change which that is. A negative frequency is an imaginary one. A polar distortion is one that allows a polarisation which the ions on their ideal sites wouldn't, and may be only a dopant's off-centring. Shifts are from the nearest ideal sites, less the anions' mean shift. Their polarisation has no part from the electrons, and includes that of the atoms that move around a dopant or vacancy, which isn't ferroelectricity. Space groups hold within 0.012 Å, and coordinations are Hoppe's effective ones. A cell's framework is the bonds of the cations on Ti's sites, up to 1.3 times each one's mean length. The cell counts as its phase while it keeps most of the ideal framework's bonds, gains few others, and keeps roughly its shape, so it may be tilted, distorted, or rebuilt around a dopant.", "known_errors": ["Against measurements, where the first method is judged by marks that were set beforehand. In these checks alone, a cell with any polar distortion counts as having a 1/ε of 0, since none of the measured crystals is ferroelectric.", "1/ε of titanates and KTaO₃ at room temperature, in r²SCAN+rVV10, PBEsol and the LDA: 5 values are off by a mean 46%, 61% and 32%, or with signs −43%, −61% and −12% (mark 20%). That misses. Scored again afterwards, with each polar cell's own permittivity: 5 values are off by a mean 36%, 42% and 32%, or with signs −33%, −41% and −12%.", "1/ε of rutile, titanates and BaZrO₃ under 50 K, in r²SCAN+rVV10, PBEsol and the LDA: 6 values are off by a mean 32%, 49% and 31%, or with signs −27%, −49% and −2.7% (mark 20%). That misses.", "1/ε between undoped oxides or their axes, in r²SCAN+rVV10, PBEsol and the LDA: 20 changes are off by 23%, 24% and 26% of their mean size (mark 50%); the sign is right in 20, 20 and 20 of 20 (mark 80%). That passes. Scored again afterwards, with each polar cell's own permittivity: 20 changes are off by 24%, 26% and 26% of their mean size; the sign is right in 20, 19 and 20 of 20.", "1/ε with doping or alloying, in rutile, perovskites and MgO, where Al in rutile has only a sign, in r²SCAN+rVV10, PBEsol and the LDA: 7 changes are off by 132%, 122% and 136% of their mean size (mark 50%); the sign is right in 8, 5 and 7 of 10 (mark 80%). That misses. Scored again afterwards, with each polar cell's own permittivity: 7 changes are off by 62%, 72% and 63% of their mean size; the sign is right in 8, 6 and 7 of 10.", "Whether a crystal, alloy or strained film is ferroelectric when cold, in r²SCAN+rVV10, PBEsol and the LDA: it's right in 17, 15 and 17 of 19 (mark 80%). That passes.", "SrTiO₃'s permittivity between ±1 MV/cm at room temperature, from a fit that is probably extrapolated, and which of two directions in rutile a field lowers more, in r²SCAN+rVV10, PBEsol and the LDA: 1 value is off by 39%, 54% and 17%, or with signs 39%, 54% and 17% (mark 30%); the sign is right in 1, 1 and 1 of 1 (mark 100%). That misses.", "Undoped oxides' soft modes at room temperature, in r²SCAN+rVV10, PBEsol and the LDA: 11 values are off by a mean 17%, 27% and 15%, or with signs −14%, −27% and −9% (mark 15%). That misses.", "Undoped oxides' lattice constants at room temperature, in r²SCAN+rVV10, PBEsol and the LDA: 12 values are off by a mean 0.2%, 0.3% and 1.2%, or with signs −0.2%, −0.3% and −1.2% (mark 0.5%). That passes.", "Undoped oxides' optical permittivity, which for the first method is PBEsol's on its structure, in r²SCAN+rVV10, PBEsol and the LDA: 7 values are off by a mean 15%, 16% and 15%, or with signs 15%, 16% and 15% (mark 10%). That misses.", "Undoped oxides' gaps, mostly optical ones, in HSE06, the dielectric-dependent hybrid, r²SCAN+rVV10, PBEsol and the LDA: 18 values are off by a mean 8%, 6%, 29%, 42% and 40%, or with signs −2.6%, 3.0%, −29%, −42% and −40% (mark 10%); 11 changes are off by 38%, 20%, 38%, 48% and 43% of their mean size (mark 50%); the sign is right in 10, 11, 10, 9 and 10 of 11 (mark 80%). That passes.", "Undoped SrTiO₃ is slightly ferroelectric here in r²SCAN+rVV10 and PBEsol, but not in the LDA, so a change that undoes this can raise its permittivity. The real crystal isn't polar even when cold, because of its ions' quantum motion, which is left out here.", "A ferroelectric cell's permittivity is that of one frozen domain. So a dopant or strain that makes it more polar can lower it here, and yet raise it at room temperature, by bringing the Curie point nearer. No such permittivity has a check against measurements.", "A finer k-mesh moved a soft mode's force constant by up to 0.1 eV/Å² in rutile, anatase and SrTiO₃, which is about 3% of a permittivity of 100, and 30% of one of 1,000. Equivalent axes can differ by as much. Four cases were repeated whole on finer meshes, which moved their gaps by under 1%.", "In the first 63 repeats in Quantum ESPRESSO, with other potentials, PBEsol's 1/ε differed by a median 3%. Soft crystals differed more: KTaO₃'s permittivity was about 330 here and 2,500 there, and BaO's 109 and 75.", "A doped cell is one arrangement, and not an average over them. So the arrangement, and the cell's shape, can decide the sign of a change, and of a trend with the share.", "The learned potential slightly favours polar forms. Of the first 135 cells that were searched again from another seed, two ended lower, by 1 and 4 meV per formula unit. "], "doubts": ["Some of these results are doubtful; see the notes after them."], "static_permittivity_along_a_b_c": {"r²SCAN+rVV10": [65.1, 65.1, 78.5], "PBEsol": [73.4, 73.4, 88.5], "LDA": [122, 122, 227]}, "mean_static_permittivity": {"r²SCAN+rVV10": 69.6, "PBEsol": 78.4, "LDA": 157}, "principal_static_permittivities": {"r²SCAN+rVV10": [39.5, 79.4, 89.8], "PBEsol": [45.4, 89.6, 100], "LDA": [78.9, 149, 243]}, "optical_permittivity_along_a_b_c": {"PBEsol on the r²SCAN+rVV10 structure": [6.0, 6.0, 6.08], "PBEsol": [6.04, 6.04, 6.12], "LDA": [6.29, 6.29, 6.42]}, "along c (the most polarisable axis in PBEsol)": {"static_permittivity's_numerical_range": {"r²SCAN+rVV10": [76.2, 81.0], "PBEsol": [85.5, 91.8], "LDA": [210, 248]}, "permittivity_between_fields_of_±1_MV_per_cm": {"r²SCAN+rVV10": 268, "PBEsol": 270, "LDA": 240}, "polarisation_gained_in_each_field_uC_per_cm2": {"r²SCAN+rVV10": [41.91, 5.3], "PBEsol": [41.85, 5.81], "LDA": [32.81, 9.44]}, "energy_stored_in_each_field_J_per_cm3": {"r²SCAN+rVV10": [4.1, 2.48], "PBEsol": [3.84, 2.65], "LDA": [3.45, 3.89]}}, "soft_mode_along_a_b_c_per_cm": {"r²SCAN+rVV10": [168, 168, 167], "PBEsol": [156, 156, 125], "LDA": [95, 95, 96]}, "its_share_of_the_ions'_permittivity": {"r²SCAN+rVV10": [0.2, 0.2, 0.46], "PBEsol": [0.21, 0.21, 0.1], "LDA": [0.16, 0.16, 0.58]}, "the_cell's_lowest_and_highest_optical_vibration_per_cm": {"PBEsol": [93, 782]}, "gap_eV": {"r²SCAN+rVV10": 2.62, "PBEsol": 2.2, "LDA": 2.01, "HSE06": 3.73, "dielectric-dependent hybrid": 3.72}, "dielectric-dependent_hybrid's_share_of_exact_exchange": 0.166, "space_group": {"r²SCAN+rVV10": "Pm, with a polar distortion", "PBEsol": "Pm, with a polar distortion", "LDA": "Pm, with a polar distortion"}, "a_b_c_A": {"r²SCAN+rVV10": [3.981, 3.981, 3.972], "PBEsol": [3.969, 3.969, 3.96], "LDA": [3.928, 3.928, 3.918]}, "angles_deg": {"r²SCAN+rVV10": [89.9, 89.9, 89.9], "PBEsol": [89.9, 89.9, 89.9], "LDA": [90.0, 90.0, 89.9]}, "volume_per_formula_unit_A3": {"r²SCAN+rVV10": 62.95, "PBEsol": 62.36, "LDA": 60.45}, "mean_polar_shift_of_Ti_along_a_b_c_A": {"r²SCAN+rVV10": [-0.096, -0.096, -0.085], "PBEsol": [-0.093, -0.093, -0.083], "LDA": [-0.069, -0.069, -0.05]}, "polarisation_of_the_ions'_shifts_by_formal_charges_uC_per_cm2": {"r²SCAN+rVV10": 21.2, "PBEsol": 21.1, "LDA": 15.4}, "mean_angle_at_the_anions_that_join_octahedra_deg": {"r²SCAN+rVV10": 173.0, "PBEsol": 173.1, "LDA": 174.9}, "what_explains_them_in_r²SCAN+rVV10": {"by_element": {"Ba": {"mean_bond_A": 2.818, "shortest_bond_A": 2.75, "coordination": 11.9, "largest_shift_A": 0.09, "mean_PBEsol_born_charge_along_a_b_c_e": [2.79, 2.79, 2.77]}, "Sr": {"mean_bond_A": 2.78, "shortest_bond_A": 2.692, "coordination": 11.7, "largest_shift_A": 0.13, "mean_PBEsol_born_charge_along_a_b_c_e": [2.6, 2.6, 2.61]}, "Ti": {"mean_bond_A": 1.955, "shortest_bond_A": 1.876, "coordination": 5.4, "largest_shift_A": 0.17, "mean_PBEsol_born_charge_along_a_b_c_e": [6.39, 6.39, 6.52]}, "O": {"largest_shift_A": 0.05, "mean_PBEsol_born_charge_along_a_b_c_e": [-3.04, -3.04, -3.08]}}, "framework's_bonds": {"ideal": 24, "lost": 0, "new": 0}, "valence_edge": {"over_the_mean_potential_at_the_oxygen_cores_eV": 122.09, "elements'_shares": {"O": 0.99}}, "conduction_edge": {"over_the_mean_potential_at_the_oxygen_cores_eV": 124.71, "elements'_shares": {"Ti": 0.9, "O": 0.08}}}, "changes": {"from": "perovskite SrTiO₃, stress-free", "1000 over the mean static permittivity": {"r²SCAN+rVV10": 12.9, "PBEsol": 9.7, "LDA": 4.9, "methods_agree_on_the_sign": "yes"}, "the permittivity between fields of ±1 MV/cm along the most polarisable axis": {"r²SCAN+rVV10": 29.0, "PBEsol": 3.0, "LDA": 45.0, "methods_agree_on_the_sign": "too close to tell"}, "the gap, in eV": {"r²SCAN+rVV10": 0.24, "PBEsol": 0.08, "LDA": 0.03, "HSE06": 0.24, "dielectric-dependent hybrid": 0.3, "methods_agree_on_the_sign": "yes"}}, "r²SCAN+rVV10_structure": {"cell_A": [[3.986, 3.986, 0.009], [3.976, -3.976, 0.0], [-0.009, -0.009, -7.944]], "fractional_positions": {"Ba": "0.9944 0.0000 0.5024; 0.4950 0.5000 0.5024; 0.4951 0.5000 0.0022", "Sr": "0.9883 0.0000 0.0044", "Ti": "0.9845 0.5000 0.7601; 0.9840 0.5000 0.2548; 0.4834 0.0000 0.7598; 0.4826 0.0000 0.2545", "O": "0.0048 0.5000 0.4941; 0.0056 0.5000 0.9959; 0.2568 0.2455 0.7514; 0.5044 0.0000 0.4941; 0.2559 0.2449 0.2434; 0.5101 0.0000 0.9958; 0.2568 0.7545 0.7514; 0.2559 0.7551 0.2434; 0.7604 0.2512 0.7516; 0.7604 0.7488 0.7516; 0.7607 0.2507 0.2433; 0.7607 0.7493 0.2433"}}, "notes_on_the_results": {"doubts": ["The functionals differ more than twofold on the static permittivity along c (the most polarisable axis in PBEsol).", "In r²SCAN+rVV10, PBEsol and the LDA a field of 1 MV/cm seems to switch the cell to another polarisation or form, which may even lie slightly lower, so the permittivity between the fields includes that jump, and may not be reversible.", "In r²SCAN+rVV10, PBEsol and the LDA the cell is polar, so its permittivity may be a frozen ferroelectric's, and far from that at room temperature."]}, "run_times": ["a search with the learned potential PET-MAD, 3 runs (20 atoms): 81 to 157 s each on 16 vCPUs (AMD EPYC).", "PBEsol relaxation in VASP, 10 runs (20 atoms): 125 to 537 s each on 16 vCPUs (AMD EPYC, Intel Xeon).", "PBEsol forces on displaced atoms in VASP, 8 runs (20 atoms): 767 to 1,445 s each on 16 vCPUs (AMD EPYC).", "r²SCAN+rVV10 relaxation in VASP, 4 runs (20 atoms): 293 to 1,237 s each on 16 vCPUs (AMD EPYC).", "PBEsol permittivity and Born charges by perturbation theory in VASP, 4 runs (20 atoms): 1,011 to 1,709 s each on 16 vCPUs (AMD EPYC, Intel Xeon).", "r²SCAN+rVV10 forces on displaced atoms in VASP, 10 runs (20 atoms): 593 to 1,011 s each on 16 vCPUs (AMD EPYC, Intel Xeon).", "r²SCAN+rVV10 relaxation under constant forces in VASP, 4 runs (20 atoms): 1,134 to 1,364 s each on 16 vCPUs (AMD EPYC, Intel Xeon).", "r²SCAN+rVV10 levels on a fine mesh in VASP (20 atoms): 500 s on 16 vCPUs (AMD EPYC).", "PBEsol relaxation under constant forces in VASP, 2 runs (20 atoms): 228 to 637 s each on 16 vCPUs (AMD EPYC).", "PBEsol levels on a fine mesh in VASP, 4 runs (20 atoms): 173 to 291 s each on 16 vCPUs (AMD EPYC).", "LDA relaxation in VASP, 3 runs (20 atoms): 174 to 856 s each on 16 vCPUs (AMD EPYC, Intel Xeon).", "LDA forces on displaced atoms in VASP, 5 runs (20 atoms): 135 to 752 s each on 16 vCPUs (AMD EPYC).", "LDA permittivity and Born charges by perturbation theory in VASP (20 atoms): 1,667 s on 16 vCPUs (Intel Xeon).", "LDA relaxation under constant forces in VASP, 2 runs (20 atoms): 303 to 417 s each on 16 vCPUs (AMD EPYC).", "LDA levels on a fine mesh in VASP (20 atoms): 188 s on 16 vCPUs (AMD EPYC).", "HSE06 single point in VASP, 3 runs (20 atoms): 292 to 410 s each on 32 vCPUs (AMD EPYC, Intel Xeon).", "dielectric-dependent hybrid single point in VASP (20 atoms): 354 s on 32 vCPUs (AMD EPYC)."]}